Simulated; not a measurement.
{"formula": "Bi4V2O11", "space_group": "P-1", "property": "band gap under pressure", "method": {"name": "r²SCAN, from cells of slightly less and more volume with the shape and atoms relaxed, at 0 K", "program": "dft", "known_error": "In our tests of r²SCAN on nine mostly stiff crystals without moments, the gap's dE/d ln V was on average 1.0 eV from the measured one and its dE/dP 7 meV per GPa, though a soft crystal's error per GPa can be many times that."}, "notes": ["The slopes leave out spin–orbit coupling, which can change them."], "caution": "Some of these results are doubtful; see the notes after them.", "values": {"gap_slope_with_pressure_meV_per_GPa": null, "gap_slope_with_log_volume_eV": null, "least_direct_gap_slope_with_log_volume_eV": null, "hydrostatic_bulk_modulus_GPa": 53.4}, "structure": {"cell": {"a": 5.675, "b": 5.665, "c": 8.167, "alpha": 72.41, "beta": 86.84, "gamma": 85.68}, "sites": [["Bi", "2i", 0.2508, 0.4685, 0.6642], ["Bi", "2i", 0.2617, 0.085, 0.346], ["V", "2i", 0.2283, 0.7528, 0.0264], ["O", "1a", 0, 0, 0], ["O", "2i", 0.0168, 0.7629, 0.4939], ["O", "2i", 0.1142, 0.4876, 0.1516], ["O", "2i", 0.3386, 0.7291, 0.8324], ["O", "2i", 0.4376, 0.8053, 0.1438], ["O", "2i", 0.4877, 0.2574, 0.4879]], "relaxed_in": "r²SCAN", "starting_structure": "a calculated one from the Alexandria database"}, "ground_state": {"method": "r²SCAN", "program": "dft", "energy_above_hull_meV_per_atom": 11, "band_gap_eV": 2.47, "band_gap_with_spin_orbit_eV": 2.39, "magnetic_order": "none"}, "notes_on_the_results": {"notes": ["With 2% less and more volume (steps of 0.02 in ln V), and the shape and atoms relaxed, the pressure changes by +1.29 and −0.85 GPa, which is a bulk modulus of 53.4 GPa. Each 1% of volume changes a by 0.39%, b by 0.34% and c by 0.27%, and the angles too.", "The r²SCAN gap changes by −75 meV when squeezed and by +59 meV when stretched. Those make no single slope. The squeezed side alone gives a dE/d ln V of 3.74 eV and the stretched side 2.96, and neither counts as a result.", "The least direct gap changes by −75 meV when squeezed and by +59 meV when stretched. Those make no single slope. The squeezed side alone gives a dE/d ln V of 3.74 eV and the stretched side 2.96, and neither counts as a result.", "The remaining notes are on the crystal's structure and ground state.", "Such an estimate is often off by about 10 meV per atom. The estimate rests on a structure that a learned potential relaxed, and DFT didn't.", "Another structure of this formula, one from the Materials Project in space group P2_1/c, lies 5 meV per atom below the crystal.", "Without spin–orbit coupling, a wide gap in r²SCAN of an oxide of Bi is typically within about 10% of the measured edge of absorption."]}, "run_times": {"this_property": ["r²SCAN relaxation in a fixed cell, 11 runs (17 atoms, 196 k-points): from 30 s (4 steps) to 66 s (8 steps) on 16 vCPUs (AMD EPYC), summing to 8.9 min.", "r²SCAN single point with band energies, 3 runs (17 atoms, 48 k-points): from 9 s (bands at 70 k-points) to 12 s (bands at 96 k-points) on 16 vCPUs (AMD EPYC), summing to 31 s.", "Together these used 2.5 vCPU-hours."]}}